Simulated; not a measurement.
{"stack_from_the_bottom_up": "Cu(001) | Ir(001)", "subject": "The electrical resistance and the adhesion of a clean, sharp join of two conductors, as at the floor of a via in a chip's wiring.", "series": ["Sharp joins of Cu and Ir (what changes is their faces or their orientation, and with those the strains of the match)", "Sharp joins with Cu(001) (what changes is the other conductor, and with it the match of the lattices)", "Sharp joins with Ir(001) (what changes is the other conductor, and with it the match of the lattices)"], "method": {"structure": "Plane-wave PAW r²SCAN in our DFT code, at 0 K, with a smooth cutoff centred on 570 eV and no spin–orbit coupling. The slab has 114 atoms and 65 Å², with vacuum beyond it and a dipole correction. Its crystals share one plane lattice, at which each bulk was relaxed along the normal. Each lead's outer planes keep that bulk's spacing, and the upper ones move as one block. The rest was relaxed with 12 k-points in the plane and 0.2 eV of Gaussian smearing, without spin.", "search": "The learned potentials PET-MAD-XS and PET-MAD proposed forms, in 360 relaxations and short anneals. Those varied each crystal's translation and twin, and the number of each lead's atoms at its face (by whole formula units), which come from or go to its bulk. 2 of 2 independent searches ended within 0.01 J/m² of PET-MAD's lowest. r²SCAN relaxed 7 forms, and the lowest that kept both leads' crystals whole is given. The faces, their terminations and orientation, and the repeat were chosen, and not searched. The interfaces were kept sharp, so mixing and reaction weren't tried.", "resistance": "Landauer transmission at zero bias between two semi-infinite perfect crystals, from plane-wave PAW DFT in our DFT code, in r²SCAN, PBEsol, LAK (the meta-GGA of Lebeda, Aschebrock and Kümmel) and PBEsol+SOC (with spin–orbit coupling), all on one structure. The junction's potential comes from a slab of 228 atoms, with about 15 Å or more of each crystal, k-points that span 38 Å or more, a Gaussian smearing of 0.1 eV and no search for lower electronic states. Each crystal's potential comes from a bulk run of its own. The plane waves fade out smoothly around 570 eV in r²SCAN, 360 eV in PBEsol, 570 eV in LAK and 360 eV in PBEsol+SOC. The conductance per area, G, is averaged over the electrons' energies at 300 K, with the atoms at rest, and is summed over 599 inequivalent k-points in r²SCAN, which the program refined. With G₁ and G₂ the perfect crystals' ballistic conductances, the specific resistance is 1/G − (1/G₁ + 1/G₂)/2, a formula that takes the arriving electrons' directions to be randomised. 1 fΩ m² is 10⁻¹⁵ Ω m².", "adhesion": "The work of adhesion parts two materials. A bare lead is left with a perfect, pure face, for which any atoms come from or go to its bulk. Each half keeps the stack's plane lattice, and was shaken and relaxed by r²SCAN, with no search for reconstructions. The energies are single points with 28 k-points and 0.15 eV of smearing, extrapolated to none, each with a search for lower electronic states, which tries other magnetic orders in r²SCAN only. PBEsol and RPBE use r²SCAN's structures, scaled evenly to their own mean volume of the two leads."}, "checks_and_errors": {"resistance": "This method missed its lab check. On sharp joins of 27 pairs of elemental metals, the main method differed from the resistances measured in cold, mostly sputtered multilayers by a factor of 1.8 on average, with 16 too high, and several off by over threefold. A magnet counted by a quarter of the sum of its two spins' resistances. Without the 4 pairs that mix most in those samples the mean factor was 1.6. Where two pairs' measurements differ by over 75%, it ordered them rightly 83% of the time. Through a layer of h-BN it was many orders of magnitude under the one measurement, whose transferred sheet may not have been in clean contact. We found no usable measurement for a conducting liner, a residue or a compound's join. As a second code, SIESTA with TBtrans repeated 88 of our smaller junctions in PBEsol, on the same structures and by the same formula. Of those, 53 had a liner or residue, and 81 were drawn at random. It gave no result on 2 more. It hadn't finished 2 more. Our DFT code's whole resistance differed from SIESTA's by a median 1.9%, and by at most 17%.", "adhesion": "Works of adhesion missed our lab check, on 12 similar pairs, nearly all with Cu. Clean cells at 0 K differed from the measurements, most of which were made hot, by 99% of their size on average (10 too high).", "our_tests_of_these_stacks": "In 12 stacks, longer leads with refined k-points moved the resistance by under 4%, but by 9% through graphene. In eight, denser k-points moved the work by under 1%. Relaxing 4 Å more of each lead moved the work by up to 3%, and the resistance by up to 4% in six joins and by 5, 9 and 21% through three crystalline films. In 12 joins drawn at random, a search of twice the effort from another seed found a form over 0.01 J/m² lower once, by 0.02 J/m². Another orientation can change both values far more.", "limits": "A real join is often rough, mixed or contaminated. A small repeat has no widely spaced misfit dislocations, and fixes the crystals' orientation and strain."}, "layers_in_r²SCAN": {"lower Cu": {"crystal": "fcc", "surface_cells": 10, "principal_strains_in_the_plane_percent": [1.0, 1.0], "strain_along_the_normal_percent": -1.5}, "upper Ir": {"crystal": "fcc", "surface_cells": 9, "principal_strains_in_the_plane_percent": [-1.0, -1.0], "strain_along_the_normal_percent": 0.8, "least_angle_between_its_closest_rows_and_those_of_the_crystal_below_deg": 18}, "atoms_added_to_the_lower_and_the_upper_lead's_perfect_face": [-1, 0]}, "resistance": {"by_method": {"r²SCAN": {"specific_resistance_fOhm_m2": 0.837, "conductance_per_fOhm_m2": 0.6522, "perfect_crystal's_ballistic_conductance_per_fOhm_m2": {"lower Cu": 1.1, "upper Ir": 2.08}, "percent_of_channels_reflected": {"lower Cu": 40.6, "upper Ir": 68.6}, "percent_that_must_reflect_for_want_of_a_channel_at_the_same_wavevector_of_this_cell": {"lower Cu": 0.0, "upper Ir": 47.0}, "program's_estimate_of_the_k_sum's_error_in_the_conductance_percent": 0.6}, "PBEsol": {"specific_resistance_fOhm_m2": 0.841, "conductance_per_fOhm_m2": 0.6515, "perfect_crystal's_ballistic_conductance_per_fOhm_m2": {"lower Cu": 1.1, "upper Ir": 2.09}, "percent_of_channels_reflected": {"lower Cu": 40.9, "upper Ir": 68.8}, "percent_that_must_reflect_for_want_of_a_channel_at_the_same_wavevector_of_this_cell": {"lower Cu": 0.0, "upper Ir": 47.0}, "program's_estimate_of_the_k_sum's_error_in_the_conductance_percent": 0.6}, "LAK": {"specific_resistance_fOhm_m2": 0.862, "conductance_per_fOhm_m2": 0.6394, "perfect_crystal's_ballistic_conductance_per_fOhm_m2": {"lower Cu": 1.09, "upper Ir": 2.04}, "percent_of_channels_reflected": {"lower Cu": 41.5, "upper Ir": 68.7}, "percent_that_must_reflect_for_want_of_a_channel_at_the_same_wavevector_of_this_cell": {"lower Cu": 0.0, "upper Ir": 46.0}, "program's_estimate_of_the_k_sum's_error_in_the_conductance_percent": 0.6}, "PBEsol+SOC": {"specific_resistance_fOhm_m2": 0.88, "conductance_per_fOhm_m2": 0.6288, "perfect_crystal's_ballistic_conductance_per_fOhm_m2": {"lower Cu": 1.1, "upper Ir": 1.95}, "percent_of_channels_reflected": {"lower Cu": 42.9, "upper Ir": 67.7}, "percent_that_must_reflect_for_want_of_a_channel_at_the_same_wavevector_of_this_cell": {"lower Cu": 0.0, "upper Ir": 43.0}, "change_in_the_resistance_on_every_other_k_point_percent": -2.9}}, "range_across_methods_as_percent_of_their_mean": 5.0, "what_it_adds_to_a_via_of_10_by_10_nm_in_r²SCAN_ohm": 8.37, "specific_resistance_if_the_join_scattered_every_electron_at_random_from_r²SCAN's_leads_fOhm_m2": 0.697}, "adhesion": {"lower Cu | upper Ir": {"work_of_adhesion_J_m2": {"r²SCAN": 3.74, "PBEsol": 3.9, "RPBE": 2.92}, "work_functions_of_the_parted_faces_in_r²SCAN_eV": {"lower half": 4.52, "upper half": 5.65}}}, "other_low_forms": [{"r²SCAN_energy_over_the_given_form_J_m2": 0.007, "atoms_added_to_the_lower_and_the_upper_lead's_perfect_face": [0, 0], "r²SCAN_specific_resistance_fOhm_m2": 0.879}], "bonds_and_charges_in_r²SCAN": {"lower Cu | upper Ir": {"spacing_of_the_two_first_layers_A": 1.86, "their_ranges_of_heights_A": [0.07, 0.03], "pairs_of_the_two_materials": {"Cu-Ir": {"shortest_A": 2.51, "within_3.28_A": {"per_nm2": 55.2, "mean_A": 2.67}}}, "atoms_at_the_interface": {"lower Cu": {"Cu": {"atoms": 9, "mean_bader_charge_e": 0.16}}, "upper Ir": {"Ir": {"atoms": 9, "mean_bader_charge_e": -0.17}}}}, "the leads' deeper relaxed planes": {"lower Cu": {"Cu": {"atoms": 30, "mean_bader_charge_e": 0.0}}, "upper Ir": {"Ir": {"atoms": 18, "mean_bader_charge_e": 0.01}}}, "net_bader_charge_e_per_nm2": {"lower Cu": 2.2, "upper Ir": -2.2}}, "structure": {"about": "The relaxed slab. Its first 30 atoms and its next 18 are perfect crystal, which the lower and the upper lead continue.", "cell_A": [[8.076, 0.0, 0.0], [0.0, 8.076, 0.0], [0.0, 0.0, 34.0]], "atoms_A": [["Cu", 0.0, 4.038, 10.024], ["Cu", 0.808, 6.461, 10.024], ["Cu", 1.615, 0.808, 10.024], ["Cu", 2.423, 3.23, 10.024], ["Cu", 3.23, 5.653, 10.024], ["Cu", 4.038, 0.0, 10.024], ["Cu", 4.846, 2.423, 10.024], ["Cu", 5.653, 4.846, 10.024], ["Cu", 6.461, 7.268, 10.024], ["Cu", 7.268, 1.615, 10.024], ["Cu", 6.461, 3.23, 8.262], ["Cu", 7.268, 5.653, 8.262], ["Cu", 0.0, 0.0, 8.262], ["Cu", 0.808, 2.423, 8.262], ["Cu", 1.615, 4.846, 8.262], ["Cu", 2.423, 7.268, 8.262], ["Cu", 3.23, 1.615, 8.262], ["Cu", 4.038, 4.038, 8.262], ["Cu", 4.846, 6.461, 8.262], ["Cu", 5.653, 0.808, 8.262], ["Cu", 4.846, 2.423, 6.5], ["Cu", 5.653, 4.846, 6.5], ["Cu", 6.461, 7.268, 6.5], ["Cu", 7.268, 1.615, 6.5], ["Cu", 0.0, 4.038, 6.5], ["Cu", 0.808, 6.461, 6.5], ["Cu", 1.615, 0.808, 6.5], ["Cu", 2.423, 3.23, 6.5], ["Cu", 3.23, 5.653, 6.5], ["Cu", 4.038, 0.0, 6.5], ["Ir", 0.249, 7.553, 24.894], ["Ir", 2.941, 7.553, 24.894], ["Ir", 5.633, 7.553, 24.894], ["Ir", 0.249, 4.861, 24.894], ["Ir", 2.941, 4.861, 24.894], ["Ir", 5.633, 4.861, 24.894], ["Ir", 0.249, 2.169, 24.894], ["Ir", 2.941, 2.169, 24.894], ["Ir", 5.633, 2.169, 24.894], ["Ir", 1.595, 6.207, 26.832], ["Ir", 4.287, 6.207, 26.832], ["Ir", 6.979, 6.207, 26.832], ["Ir", 1.595, 3.515, 26.832], ["Ir", 4.287, 3.515, 26.832], ["Ir", 6.979, 3.515, 26.832], ["Ir", 1.595, 0.823, 26.832], ["Ir", 4.287, 0.823, 26.832], ["Ir", 6.979, 0.823, 26.832], ["Cu", 4.58, 6.394, 15.481], ["Cu", 5.666, 0.812, 15.25], ["Cu", 6.715, 3.315, 15.483], ["Cu", 7.182, 5.922, 15.482], ["Cu", 8.019, 0.234, 15.224], ["Cu", 1.044, 2.48, 15.235], ["Cu", 1.604, 4.838, 15.249], ["Cu", 2.182, 7.195, 15.237], ["Cu", 3.303, 1.372, 15.248], ["Cu", 4.103, 3.787, 15.482], ["Cu", 3.228, 5.599, 13.567], ["Cu", 4.03, 7.975, 13.528], ["Cu", 4.898, 2.427, 13.57], ["Cu", 5.649, 4.85, 13.697], ["Cu", 6.408, 7.27, 13.562], ["Cu", 7.278, 1.721, 13.524], ["Cu", -0.006, 4.089, 13.563], ["Cu", 0.703, 6.467, 13.524], ["Cu", 1.623, 0.806, 13.493], ["Cu", 2.525, 3.218, 13.527], ["Cu", 1.614, 4.845, 11.797], ["Cu", 2.409, 7.243, 11.788], ["Cu", 3.257, 1.601, 11.788], ["Cu", 4.07, 4.038, 11.789], ["Cu", 4.844, 6.43, 11.788], ["Cu", 5.653, 0.81, 11.797], ["Cu", 6.458, 3.263, 11.787], ["Cu", 7.234, 5.653, 11.787], ["Cu", 8.053, 0.016, 11.789], ["Cu", 0.823, 2.446, 11.788], ["Ir", 4.275, 3.535, 19.118], ["Ir", 6.958, 3.503, 19.118], ["Ir", 1.579, 3.525, 19.141], ["Ir", 4.296, 0.84, 19.14], ["Ir", 6.968, 0.808, 19.139], ["Ir", 1.594, 0.825, 19.107], ["Ir", 4.306, 6.218, 19.12], ["Ir", 6.989, 6.186, 19.12], ["Ir", 1.61, 6.197, 19.139], ["Ir", 5.636, 2.174, 20.998], ["Ir", 0.253, 2.172, 20.992], ["Ir", 2.943, 2.165, 20.992], ["Ir", 5.629, 7.549, 20.998], ["Ir", 0.246, 7.558, 20.991], ["Ir", 2.936, 7.55, 20.992], ["Ir", 5.632, 4.861, 20.998], ["Ir", 0.243, 4.865, 20.998], ["Ir", 2.945, 4.857, 20.998], ["Ir", 6.978, 0.829, 22.958], ["Ir", 1.595, 0.823, 22.956], ["Ir", 4.288, 0.817, 22.959], ["Ir", 6.974, 6.214, 22.96], ["Ir", 1.589, 6.206, 22.958], ["Ir", 4.28, 6.202, 22.96], ["Ir", 6.985, 3.52, 22.961], ["Ir", 1.6, 3.516, 22.959], ["Ir", 4.291, 3.509, 22.961], ["Cu", 0.062, 2.025, 17.286], ["Cu", 3.12, 7.697, 17.293], ["Cu", 5.45, 2.18, 17.248], ["Cu", 0.385, 7.376, 17.295], ["Cu", 2.957, 5.038, 17.252], ["Cu", 5.799, 7.54, 17.262], ["Cu", 0.243, 4.689, 17.258], ["Cu", 2.789, 2.357, 17.284], ["Cu", 5.638, 4.858, 17.222]]}, "run_times": ["r²SCAN relaxation of a bulk crystal, in our DFT code, 2 runs (1 atoms): 8 s each on 8 vCPUs (AMD EPYC).", "r²SCAN relaxation of the bulk crystals on their common plane lattice, in our DFT code (1 atoms): 29 s on 16 vCPUs (AMD EPYC).", "search for the stack's forms with the learned potentials PET-MAD-XS and PET-MAD, 2 runs (115 atoms): 600 to 646 s each on 16 vCPUs (AMD EPYC).", "r²SCAN relaxation of the stack, in our DFT code, 7 runs (113 to 116 atoms): 24 to 41 s each on one H200.", "r²SCAN single point of a strained bulk crystal, in our DFT code (1 atoms): 40 s on 16 vCPUs (AMD EPYC).", "r²SCAN single point, in our DFT code, 4 runs (45 to 115 atoms): 29 to 82 s each on one H200.", "r²SCAN relaxation of one of the parted halves, in our DFT code, 2 runs (45 to 70 atoms): 11 to 13 s each on one H200.", "PBEsol relaxation of a bulk crystal, in our DFT code, 2 runs (1 atoms): 5 to 7 s each on 16 vCPUs (AMD EPYC).", "PBEsol single point, in our DFT code, 3 runs (45 to 114 atoms): 18 to 40 s each on one H200.", "RPBE relaxation of a bulk crystal, in our DFT code, 2 runs (1 atoms): 7 to 8 s each on 16 vCPUs (AMD EPYC).", "RPBE single point, in our DFT code, 3 runs (45 to 114 atoms): 19 to 50 s each on one H200.", "PBEsol single point of a strained bulk crystal, in our DFT code (1 atoms): 24 s on 16 vCPUs (AMD EPYC).", "RPBE single point of a strained bulk crystal, in our DFT code (1 atoms): 21 s on 16 vCPUs (AMD EPYC).", "r²SCAN transmission in our DFT code, 4 runs (228 to 229 atoms): 122 to 445 s each on one H200.", "PBEsol transmission in our DFT code, 2 runs (228 atoms): 92 to 284 s each on one H200.", "LAK transmission in our DFT code, 2 runs (228 atoms): 133 to 464 s each on one H200.", "PBEsol+SOC transmission in our DFT code (228 atoms): 401 s on one H200."]}